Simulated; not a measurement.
{"formula": "Co2Pd2Pt5", "space_group": "P-1", "property": "magnetocrystalline anisotropy and orbital moments", "method": {"name": "r²SCAN with spin–orbit coupling, in the projected form, by second variation, summed by tetrahedra", "program": "dft", "known_error": "On 20 ferromagnetic metals in our tests, given their measured structures and orders, it had the measured easy direction for 16 and the anisotropy constant within a factor of two for 10, but another order can reverse its sign. r²SCAN has no unique form for spins that can tilt. On 60 random magnets with small cells, in the DFT code but with smearing, older PAW data and coarser k-meshes, the spin–orbit part in its multicollinear form, which we trust less, differed from the projected form's by a median of 21%, and had the other sign for 6. In the projected form, second variation came within 10% of self-consistent runs for 56 of the 58 of those that had both."}, "notes": ["The anisotropy field is 2K/M, the magnetic hardness is √(K/μ₀M²), and the bound on the energy product is for a coercivity as large as that field.", "With so heavy an element, second variation can be a third off a self-consistent result.", "The anisotropy is for 0 K, and includes the dipolar energy. We haven't tested the orbital moments against measurements.", "An element's sites are numbered as they come in the structure.", "The remaining notes are on the crystal's structure and ground state.", "r²SCAN puts the magnetic metals Cr, Fe and Co too low in energy beside many of their compounds, so one that has been made can seem unstable, most of all where that element is among its competing phases.", "r²SCAN can give a metal moments that are too large, or that the real one lacks, and can choose the wrong order."], "values": {"anisotropy_constant_MJ_per_m3": 7.15, "anisotropy_energy_meV_per_magnetic_atom": 2.9, "easy_axis": "[1 0.26 0.46]", "hard_axis": "[−0.61 0.86 1]", "direction_is_clear_of_the_k_point_error": true, "anisotropy_field_T": 29, "magnetic_hardness_parameter": 4.92, "bound_on_the_energy_product_kJ_per_m3": 74, "spin_magnetisation_T": 0.61, "orbital_moments_μB": {"spins along [1 0.26 0.46]": {"Co": 0.088, "Pd": 0.004, "Pt1": 0.102, "Pt2": 0.092, "Pt3": 0.103}, "spins along [0.57 1 −0.03]": {"Co": 0.071, "Pd": 0.01, "Pt1": 0.1, "Pt2": 0.078, "Pt3": 0.087}}}, "structure": {"cell": {"a": 4.743, "b": 4.743, "c": 7.224, "alpha": 109.45, "beta": 89.59, "gamma": 119.9}, "sites": [["Co", "2i", 0.11, 0.8936, 0.3394], ["Pd", "2i", 0.3292, 0.6653, 0.0013], ["Pt", "1a", 0, 0, 0], ["Pt", "2i", 0.2173, 0.7821, 0.6623], ["Pt", "2i", 0.4541, 0.565, 0.3379]], "relaxed_in": "r²SCAN", "starting_structure": "a calculated one from the Alexandria database"}, "ground_state": {"method": "r²SCAN", "program": "dft", "energy_above_hull_meV_per_atom": 55, "magnetic_order": "ferromagnetic"}, "notes_on_the_results": {"notes": ["Spin–orbit coupling is added to the collinear state by second variation. In r²SCAN the spin moments within atomic spheres are Co 2.30, Pd 0.31, Pt1 0.33, Pt2 0.38, Pt3 0.40 μB. The magnetic atoms are taken to be those of Co.", "The easiest direction is [1 0.26 0.46]. Spins along [0.57 1 −0.03] cost 2.91 meV per magnetic atom more, and along [−0.61 0.86 1], the hardest, 4.19. The barrier between the first two is K = 7.15 MJ/m³, to within about 0.18 from the k-points and how they are summed.", "In meV per magnetic atom, the energy along [0.57 1 −0.03] less that along [1 0.26 0.46] is made of +2.76 from spin–orbit coupling in second variation with smearing, +0.15 from removing the smearing and +0.00 from the dipolar fields between the atoms (without a sample's shape). Half the change in each element's spin–orbit energy is Co +0.26, Pd +0.00, Pt +2.17. That splits what two elements cause together equally between them, and would add up to the first part if second order were exact.", "Orbital moments are means over a site's atoms, projected on orthogonalised (Löwdin) atomic orbitals, in second variation, and positive where parallel to the atom's spin.", "The dipolar part is summed over the spin density of the run without spin–orbit coupling. It leaves out each atom's field on itself, taking an atom to be all the points that lie nearest to it.", "In its projected form, r²SCAN sees the spin density only along the direction that is being tested, so a tilt of the spins away from that direction has no exchange field.", "The finest k-mesh has 8,640 points. The directions' energies are summed on it by tetrahedra, which have no smearing but converge more slowly with the k-mesh. The density, the spin and orbital moments and the elements' shares have a Gaussian smearing of 0.1 eV. The PAW data and the cutoff, of 627 eV, are the defaults of the DFT code."]}, "run_times": {"this_property": ["r²SCAN single point (9 atoms, 320 k-points, spin-polarised): 86 s on 8 vCPUs (Intel Xeon).", "NumPy and SciPy, dipolar sum over the spin density: 4 s on 8 vCPUs (Intel Xeon).", "r²SCAN single point with force-theorem magnetic anisotropy, continued from the converged state, 2 runs (9 atoms, 320 k-points, spin-polarised): 11 min (2,560-point k-mesh for the non-self-consistent bands) and 29 min (8,640-point k-mesh for the non-self-consistent bands) on 8 vCPUs (Intel Xeon).", "Together these used 5.5 vCPU-hours."]}}